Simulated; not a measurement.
{"formula": "ZnNiCr4Se8", "space_group": "F-43m", "property": "lattice thermal conductivity", "of": {"temperature_K": 300}, "method": {"name": "harmonic phonons by finite displacements in r²SCAN", "program": "Our DFT code for the forces and phonopy 4.13 for the interpolation, with our own scripts for the force constants and sums", "known_error": "In our tests of r²SCAN, 11 of 136 crystals with a measured structure had an imaginary mode, and in 7 crystals whose lowest mode was at 20i to 73i cm⁻¹, VASP's lay within 9 cm⁻¹ of it."}, "notes": ["Its magnetic state has less symmetry than its space group, as has any distortion that comes with it, which can split modes, and where it makes two kinds of one named point, the softer is listed.", "The electrons are smeared by 0.15 eV, which weakens any anomaly that comes from the Fermi surface.", "The k-points can move a metal's low modes far: in our tests a denser mesh raised one by half in one metal, and made a large imaginary one real in another.", "The remaining notes are on the crystal's structure and ground state.", "r²SCAN can give a metal moments that are too large, or that the real one lacks, and can choose the wrong order."], "caution": "Some of these results are doubtful; see the notes after them.", "structure": {"cell": {"a": 10.467}, "sites": [["Zn", "4a", 0, 0, 0], ["Ni", "4c", 0.25, 0.25, 0.25], ["Cr", "16e", 0.6242, 0.6242, 0.6242], ["Se", "16e", 0.3822, 0.3822, 0.3822], ["Se", "16e", 0.8656, 0.8656, 0.8656]], "relaxed_in": "r²SCAN", "starting_structure": "a calculated one, made by putting other elements into a structure from the Materials Project or the Crystallography Open Database and relaxing it with the learned potential PET-OMat"}, "values": {"conductivity_W_per_m_K": null}, "ground_state": {"method": "r²SCAN", "program": "our DFT code", "energy_above_hull_meV_per_atom": 5, "magnetic_order": "ferrimagnetic"}, "notes_on_the_results": {"notes": ["No conductivity was calculated, since the Boltzmann equation needs every phonon to be real.", "The imaginary modes weren't calculated again with more k-points, although too few can make one where the bands are steep.", "There are imaginary modes at 1 of the 5 wavevectors that were calculated. The lowest calculated mode is 61i cm⁻¹ at X. It has 70% of its kinetic energy on Se and 27% on Cr, and moves the atoms mostly across the wavevector. Se moves furthest. So in r²SCAN the crystal would distort at 0 K, but that functional can invent such a mode in a magnetic metal. In our test it gave a stable ferromagnet (hcp Co) a mode of about 250i cm⁻¹ in two codes, where PBEsol has a real one at 266 cm⁻¹.", "The remaining notes are on the crystal's structure and ground state.", "A distortion to a lower symmetry strains the crystal by up to 1.5% and shifts atoms by up to 0.07 Å, which is averaged out in the structure that is given.", "The ground state's bands, in r²SCAN, touch or overlap only slightly, and that functional can close a real gap."]}, "run_times": {"this_property": ["Our DFT code, r²SCAN single point, 114 runs (spin-polarised): from 38 s (14 atoms, 128 k-points) to 4.6 min (28 atoms, 64 k-points) on 16 vCPUs (AMD EPYC), summing to 4.9 h.", "phonopy, phonon spectrum and thermal properties from given force constants (14 atoms): 2 s on 4 vCPUs (AMD EPYC).", "phonopy, phonon density of states from given force constants (14 atoms): 2 s on 4 vCPUs (AMD EPYC).", "Together these used 78 vCPU-hours."]}}